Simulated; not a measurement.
{"formula": "Ba2Mg6RhZn", "space_group": "R-3m", "property": "relaxed structure and formation energy", "method": {"name": "r²SCAN", "program": "dft", "known_error": "On alloys and other crystals with few anions or none in our tests, it missed measured formation enthalpies by 0.05 eV per atom and volumes by 1.5% on average. Its competing phases and elements may have used any of our builds. Put on one zero, their energies agreed within 0.13 meV per atom in nine of ten, but about one magnetic run in fifty ended in another state."}, "notes": ["A learned potential took the relaxation's first steps, and DFT finished it. No distortion of lower symmetry was looked for, except any that an order of spins or orbitals brings, so the crystal may be unstable against one.", "The hull is built from a list of measured and predicted phases of these elements, in the same method. Most of those were relaxed by a learned potential and then loosely by DFT, which in a few left the potential's cell as it was.", "In our tests the cohesive energies of 22 transition metals missed by 0.4 eV per atom on average, and a compound carries its elements' errors in proportion.", "The states at the Fermi level are averaged over about 0.1 eV.", "The formation energy is relative to bcc Ba, hcp Mg, fcc Rh and hcp Zn.", "Our list of phases has no other structure of this formula, so none was compared."], "values": {"formation_energy_eV_per_atom": -0.184, "energy_above_hull_meV_per_atom": 44, "cohesive_energy_eV_per_atom": 2.31, "band_gap_eV": 0.0, "states_at_fermi_level_per_eV_per_atom": 0.56, "unenhanced_sommerfeld_coefficient_mJ_per_K2_per_mol_of_atoms": 1.32, "density_g_per_cm3": 3.51, "volume_Å3_per_atom": 27.86, "magnetic_order": "none", "dimensions_of_bonding": 3, "is_polar": false, "nearest_neighbours_Å": {"Mg–Rh": 2.54, "Mg–Zn": 2.75, "Ba–Mg": 3.72}, "neighbours": {"Ba": "12 Mg (3 at 3.72, 6 at 3.76 and 3 at 3.83 Å)", "Mg": "1 Rh at 2.54 Å, 1 Zn at 2.75 Å (Rh–Mg–Zn 158°), 4 Mg (2 at 3.18 and 2 at 3.20 Å) and 4 Ba (1 at 3.72, 2 at 3.76 and 1 at 3.83 Å)", "Rh": "6 Mg at 2.54 Å [octahedron, angles 78 to 102°]", "Zn": "6 Mg at 2.75 Å"}, "lowest_mixture_of_other_formulas": [{"formula": "BaMg2", "space_group": "P6_3/mmc", "share_of_atoms": 0.6, "formation_energy_eV_per_atom": -0.097, "structure_is_from": "the Materials Project"}, {"formula": "Mg2RhZn", "space_group": "Cmcm", "share_of_atoms": 0.4, "formation_energy_eV_per_atom": -0.423, "structure_is_from": "OQMD"}], "energy_above_that_mixture_meV_per_atom": 44}, "structure": {"cell": {"a": 7.152, "c": 18.871}, "sites": [["Ba", "6c", 0, 0, 0.2143], ["Mg", "18h", 0.149, 0.851, 0.6079], ["Rh", "3a", 0, 0, 0], ["Zn", "3b", 0, 0, 0.5]], "relaxed_in": "r²SCAN", "before_relaxation": {"source": "a calculated one from the Alexandria database", "space_group": "Fm-3m", "cell": {"a": 10.434}, "sites": [["Ba", "8c", 0.25, 0.25, 0.25], ["Mg", "24e", 0.2427, 0, 0], ["Rh", "4a", 0, 0, 0], ["Zn", "4b", 0.5, 0.5, 0.5]]}}, "notes_on_the_results": {"notes": ["The crystal's relaxation began in space group Fm-3m with 10 atoms in the primitive cell, and didn't keep that symmetry.", "No lower state came from starting with parallel or opposed spins."]}, "run_times": {"relaxation_and_ground_state": ["The learned potential PET-MAD, first guess at the structure, which DFT may not use (10 atoms): 13 s on 4 vCPUs (AMD EPYC).", "r²SCAN single point, 7 runs (10 atoms): from 8 s (5×5×5 k-mesh, light settings) to 19 s (7×7×7 k-mesh, spin-polarised) on 4 vCPUs (AMD EPYC), summing to 91 s.", "r²SCAN single point, 3 runs (64 k-points, spin-polarised, light settings): from 10 s (20 atoms) to 41 s (40 atoms) on 16 vCPUs (AMD EPYC), summing to 68 s.", "r²SCAN relaxation, 4 runs: from 10 s (10 atoms, 5×5×5 k-mesh, spin-polarised, 5 steps) to 2.2 min (40 atoms, 49 k-points, spin-polarised, 11 steps) on 16 vCPUs, summing to 5.0 min.", "r²SCAN relaxation (10 atoms, 5×5×5 k-mesh, 4 steps): 11 s on 4 vCPUs (AMD EPYC).", "r²SCAN relaxation, 2 runs (40 atoms, 49 k-points, spin-polarised): 21 min (12 steps) and 24 min (11 steps) on 32 vCPUs (AMD EPYC).", "r²SCAN relaxation, 2 runs: 25 s (10 atoms, 5×5×5 k-mesh, 3 steps) and 11 min (40 atoms, 49 k-points, 5 steps) on 16 vCPUs (AMD EPYC).", "r²SCAN single point, 2 runs: 13 s (10 atoms, 7×7×7 k-mesh) and 10 min (40 atoms, 100 k-points, spin-polarised) on 16 vCPUs.", "r²SCAN relaxation (40 atoms, 100 k-points, 2 steps): 76 s on 16 vCPUs (Intel Xeon).", "r²SCAN relaxation (10 atoms, 162 k-points, 3 steps): 25 s on 4 vCPUs (Intel Xeon).", "r²SCAN single point, 10 runs: from 9 s (10 atoms, 128 k-points, light settings) to 2.5 min (20 atoms, 64 k-points, spin-polarised, light settings) on 4 vCPUs (Intel Xeon), summing to 8.0 min.", "r²SCAN single point with band energies (10 atoms, 196 k-points, bands at 101 k-points): 39 s on 4 vCPUs (Intel Xeon).", "Together these used 32 vCPU-hours."]}}